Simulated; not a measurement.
{"formula": "EuCr(PO4)2", "space_group": "C2/c", "property": "Bader charges", "method": {"name": "r²SCAN+U (U = 1 eV on Cr), with Bader's analysis of the density", "program": "our DFT code", "known_error": "In our tests on over 100 crystals, our DFT code's and VASP's mean charges of an element differed by 0.01 e in the median, and by about 0.3 e at most, in perchlorates, where our DFT code's match a calculation with all the electrons."}, "notes": ["Sites are numbered by element in the order of the structure's list, and are given only where an element's atoms differ by 0.05 e or more.", "A Bader charge is not an oxidation state: in a salt it's usually smaller, and in an alloy it also counts how the atoms share the space.", "Our own script averages the atoms' charges, and gives any maximum of the density on a bond between two like atoms of a non-metal or metalloid to those atoms.", "Electrons between the atoms, as in an electride, count as an atom's unless the density has a maximum there.", "The remaining notes are on the crystal's structure and ground state.", "r²SCAN can make the volume of a compound of divalent Eu 5% too small. It also binds trivalent Eu too weakly, by about 0.6 eV for each Eu atom beyond its usual error, in our test against measurement.", "r²SCAN+U can choose the wrong magnetic order, or give one to a crystal that really has none."], "caution": "The crystal's structure or ground state is in some doubt; see the notes after the results.", "values": {"mean_charges_e": {"Eu": 2.14, "Cr": 2.03, "P": 3.88, "O": -1.49}, "charges_of_unlike_sites_e": {"O1": -1.54, "O2": -1.49, "O3": -1.49, "O4": -1.45}, "mean_basin_volumes_Å3": {"Eu": 16.0, "Cr": 7.4, "P": 2.8, "O": 14.3}}, "structure": {"cell": {"a": 15.719, "b": 5.165, "c": 7.923, "beta": 116.97}, "sites": [["Eu", "4e", 0, 0.6665, 0.25], ["Cr", "4c", 0.25, 0.25, 0], ["P", "8f", 0.1405, 0.2315, 0.2571], ["O", "8f", 0.0419, 0.2826, 0.0922], ["O", "8f", 0.136, 0.0312, 0.8487], ["O", "8f", 0.1567, 0.4568, 0.3994], ["O", "8f", 0.2228, 0.223, 0.2085]], "relaxed_in": "r²SCAN+U (U = 1 eV on Cr)", "starting_structure": "a guess, made by putting other elements into another crystal's structure, and relaxing or resizing it with learned potentials"}, "ground_state": {"method": "r²SCAN+U", "program": "our DFT code", "energy_above_hull_meV_per_atom": 2, "magnetic_order": "ferromagnetic", "kind_of_order_is_decided_in_this_method": false}, "notes_on_the_results": {"notes": ["The remaining notes are on the crystal's structure and ground state.", "Its Eu has a moment of about 6 μB, which marks it as trivalent, or nearly so. The real trivalent ion has no moment in its ground state, since its orbital moment, which is left out here, cancels its spin. r²SCAN+U also puts its one empty majority-spin 4f level at or just above the Fermi level, which closes any real gap or makes it far too narrow.", "The magnetic order is undecided, since the lowest states are too close to rank with confidence.", "The ground state's Fermi level lies about 0.3 eV below a gap of about 2.7 eV, with 2 holes between them for every 24 atoms. r²SCAN puts europium's filled 4f states too high, which often closes a gap, and then makes its magnetic order unreliable. In that functional the crystal's electrons nearly fill whole bands, so the real one may well be a semiconductor."]}, "run_times": {"this_property": ["Our DFT code, r²SCAN+U single point with Bader charges (24 atoms, 320 k-points, spin-polarised): 5.0 min on 16 vCPUs (Intel Xeon)."]}}